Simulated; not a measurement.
{"formula": "C21H15BrO", "space_group": "Cc", "property": "band gap", "method": {"name": "HSE06, without phonons or spin–orbit coupling, but for the values that name the coupling", "program": "dft", "known_error": ""}, "notes": ["Coordinates of k are in the reciprocal axes of the conventional cell."], "structure": {"cell": {"a": 36.859, "b": 6.976, "c": 5.92, "beta": 92.23}, "sites": [["C", "4a", 0, 0.1622, 0], ["C", "4a", 0.014, 0.3363, 0.5915], ["C", "4a", 0.0351, 0.1666, 0.9233], ["C", "4a", 0.043, 0.2515, 0.716], ["C", "4a", 0.0802, 0.2521, 0.6312], ["C", "4a", 0.0872, 0.3245, 0.4163], ["C", "4a", 0.11, 0.1805, 0.7608], ["C", "4a", 0.122, 0.3277, 0.3369], ["C", "4a", 0.1448, 0.1846, 0.6823], ["C", "4a", 0.1517, 0.2585, 0.4675], ["C", "4a", 0.1872, 0.2594, 0.3714], ["C", "4a", 0.2192, 0.2161, 0.4762], ["C", "4a", 0.2525, 0.2143, 0.347], ["C", "4a", 0.288, 0.2291, 0.4743], ["C", "4a", 0.2907, 0.3067, 0.6916], ["C", "4a", 0.3195, 0.1733, 0.3682], ["C", "4a", 0.3244, 0.331, 0.8009], ["C", "4a", 0.3534, 0.1936, 0.4764], ["C", "4a", 0.3552, 0.2732, 0.6921], ["C", "4a", 0.4716, 0.2565, 0.3716], ["C", "4a", 0.479, 0.1674, 0.1686], ["H", "4a", 0.0185, 0.4078, 0.4328], ["H", "4a", 0.0565, 0.1003, 0.0265], ["H", "4a", 0.0653, 0.3791, 0.3077], ["H", "4a", 0.1062, 0.12, 0.9265], ["H", "4a", 0.1265, 0.3853, 0.1701], ["H", "4a", 0.1669, 0.1269, 0.7878], ["H", "4a", 0.1878, 0.2987, 0.1934], ["H", "4a", 0.2213, 0.1817, 0.6548], ["H", "4a", 0.2668, 0.3505, 0.7785], ["H", "4a", 0.3171, 0.1126, 0.1998], ["H", "4a", 0.3265, 0.393, 0.9683], ["H", "4a", 0.3777, 0.1483, 0.3949], ["H", "4a", 0.4442, 0.2614, 0.431], ["H", "4a", 0.4575, 0.0978, 0.0693], ["H", "4a", 0.4949, 0.406, 0.6601], ["O", "4a", 0.2516, 0.2033, 0.1394], ["Br", "4a", 0.401, 0.3013, 0.8467]], "relaxed_in": "r²SCAN+rVV10", "starting_structure": "a measured one from the Crystallography Open Database"}, "values": {"band_gap_eV": 2.9, "gap_type": "indirect, but nearly direct", "valence_top_at": "zone-boundary point k = (1, 0, −0.5)", "conduction_bottom_at": "zone-boundary point k = (1, 0, 0)", "least_direct_gap_eV": 2.92, "least_direct_gap_at": "zone-boundary point k = (1, 0, 0)", "band_gap_with_spin_orbit_eV": 2.9}, "ground_state": {"method": "r²SCAN+rVV10", "program": "dft", "energy_above_hull_meV_per_atom": 193, "band_gap_eV": 2.28, "magnetic_order": "none"}, "notes_on_the_results": {"notes": ["Spin–orbit coupling doesn't change the gap in r²SCAN on this structure, and so is taken not to change HSE06's.", "The remaining notes are on the crystal's structure and ground state.", "Its volume ends 9% smaller than in the measured structure from which it began. The calculation leaves out thermal and zero-point expansion."]}, "run_times": {"this_property": ["HSE06 single point with band energies (76 atoms, 12 k-points, bands at 5 k-points): 29 s on 32 vCPUs (AMD EPYC).", "r²SCAN single point, 2 runs (76 atoms): 9 s (20 k-points) and 18 s (63 k-points) on 16 vCPUs (AMD EPYC).", "r²SCAN single point with band energies, 3 runs (76 atoms, 20 k-points): from 16 s (bands at 15 k-points) to 26 s (bands at 35 k-points) on 16 vCPUs (AMD EPYC), summing to 65 s.", "r²SCAN+SOC single point with band energies (76 atoms, 20 k-points, with a search for the band edges over many further k-points): 95 s on 16 vCPUs (AMD EPYC).", "Together these used 65 vCPU-minutes.", "Of these, the runs added for a study of the band edges with spin–orbit coupling (methods run: r²SCAN, r²SCAN+SOC) used 50 vCPU-minutes.", "A calculation may also rest on runs that weren't added for it."]}}